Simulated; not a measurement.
{"formula": "LaMgGa6", "space_group": "Pmm2", "property": "electric field gradients and quadrupole couplings", "method": {"name": "r²SCAN", "program": "dft", "known_error": "In our tests on 74 crystals, 83 quadrupole couplings of various elements lay typically 10% from the measured ones, and within 25% four times in five, though small ones can be far off."}, "notes": ["The gradients are for atoms at rest. Vzz is the tensor's principal value of largest size. A coupling is the size of eQVzz/h, for the isotope's tabulated quadrupole moment Q (Stone, IAEA, INDC(NDS)-0833, 2021). A site's number counts its element's sites in the structure's order."], "caution": "Some of these results are doubtful; see the notes after them.", "values": {"sites": {"La": {"Vzz_1e21_V_per_m2": -2.87, "asymmetry": 0.43, "isotope": "139La", "quadrupole_coupling_size_MHz": 14.3, "highest_NQR_line_MHz": 3.0}, "Mg": {"Vzz_1e21_V_per_m2": 0.8, "asymmetry": 0.29, "isotope": "25Mg", "quadrupole_coupling_size_MHz": 3.84, "highest_NQR_line_MHz": 1.13}, "Ga1": {"Vzz_1e21_V_per_m2": 4.79, "asymmetry": 0.54, "Vzz_axis": "along c", "isotope": "69Ga", "quadrupole_coupling_size_MHz": 19.8, "highest_NQR_line_MHz": 10.4}, "Ga2": {"Vzz_1e21_V_per_m2": 2.64, "asymmetry": 0.96, "Vzz_axis": "along b", "isotope": "69Ga", "quadrupole_coupling_size_MHz": 10.9, "highest_NQR_line_MHz": 6.25}, "Ga3": {"Vzz_1e21_V_per_m2": -1.94, "asymmetry": 0.9, "Vzz_axis": "at 54° to its shortest bond (to Ga)", "isotope": "69Ga", "quadrupole_coupling_size_MHz": 8.03, "highest_NQR_line_MHz": 4.52}, "Ga4": {"Vzz_1e21_V_per_m2": -2.02, "asymmetry": 0.1, "Vzz_axis": "along b (towards a neighbouring Ga)", "isotope": "69Ga", "quadrupole_coupling_size_MHz": 8.34, "highest_NQR_line_MHz": 4.18}}}, "structure": {"cell": {"a": 4.512, "b": 6.545, "c": 5.421}, "sites": [["La", "1a", 0, 0, 0], ["Mg", "1d", 0.5, 0.5, 0.2724], ["Ga", "1b", 0, 0.5, 0.9497], ["Ga", "1c", 0.5, 0, 0.4433], ["Ga", "2g", 0, 0.2816, 0.4848], ["Ga", "2h", 0.5, 0.2979, 0.7871]], "relaxed_in": "r²SCAN", "starting_structure": "a calculated one from the Alexandria database"}, "ground_state": {"method": "r²SCAN", "program": "dft", "energy_above_hull_meV_per_atom": 132, "magnetic_order": "none"}, "notes_on_the_results": {"notes": ["By Löwdin's projections, Ga1's p orbital along the axis of Vzz holds 0.66 electrons, and the two across it 0.73 each on average; Ga2's p orbital along the axis of Vzz holds 0.64 electrons, and the two across it 0.69 each on average; Ga4's p orbital along the axis of Vzz holds 0.73 electrons, and the two across it 0.73 each on average. These counts move charge from anions to cations, so they compare only between sites with like neighbours, and to about 0.03 electron. In our tests an imbalance of under 0.2 electron followed the gradient poorly.", "At La and Mg, a coarser mesh of k-points may change the gradient by up to a quarter, or by 0.04 × 10²¹ V/m² where it is small.", "Where the asymmetry is near 1, Vzz's sign and axis say little."]}, "run_times": {"this_property": ["r²SCAN single point with electric field gradients, 2 runs (8 atoms): 23 s (2,376 k-points) and 26 s (1,120 k-points) on 16 vCPUs.", "r²SCAN single point (8 atoms, 560 k-points): 87 s on 4 vCPUs (Intel Xeon).", "Together these used 19 vCPU-minutes."]}}